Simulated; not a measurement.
{"subject": "A step of wet etching: the Ge–Si bond of Ge(OH)₃–SiH₃, attacked in water by H₂SO₅, as an oxidant, with 3 further water molecules", "context": "The cluster is a free molecule that stands for one site of SiGe, with no lattice to hold it. The etchant is met in sulfuric acid with H₂O₂. Clusters and etchants are crossed systematically, so this needn't be a workable etch, and one step's rate isn't a film's etch rate.", "cluster_smiles": "[OH][Ge:1]([OH])([OH])[SiH3:2]", "etchant_smiles": "[OH:3][O:4]S(O)(=O)=O", "numbered_atoms": "1 is the centre, 2 leaves it, and 3 or an atom like it attacks, and parts from 4. Protons on N, O, S and halogens are free to move, so the names are of the starting forms.", "total_charge": 0, "method": {"search": "A learned potential (OrbMol-v2), with a correction for the solvent that we fitted to DFT, searched at random for the complexes, intermediates and saddles, with protons passing directly or by way of the other molecules. It kept only paths on which the named etchant breaks the named bond, though a water may bind the centre too, and which leave the cluster's other bonds whole. So an attack by another of the molecules, on another bond or on a capping group may be faster. Most of that search ran on a quicker network that we taught to copy the potential, which then refined the lowest. A further search sought only a 1,2-shift, in which the oxidant's O binds one end of the bond, and the other end moves on to it as the oxidant splits. All structures are closed shells, so no path by way of radicals, or of the solid's own electrons and holes, was searched.", "structures_and_vibrations": "B3LYP-D4 in PySCF, in a C-PCM continuum of water with SMD's radii (but at least 2 Å for metals), then converged the lowest candidates, followed each saddle downhill to both its ends by relaxations in short steps, and gave the vibrations, by differences of its forces. Its basis is def2-SVP on H to F, and def2-TZVP on heavier atoms without the main groups' f functions, with diffuse functions on N, chalcogens and halogens. Every structure, vibration and energy here is from DFT or beyond. ", "energies": "Final energies are single points by PySCF, in the def2-TZVPD basis with density fitting, in SMD's continuum of water at 25 °C, with SMD18's radii for Br and I and at least 2 Å for each metal. Elements past Kr have def2's scalar-relativistic core potentials, and there is no other relativity, no spin–orbit coupling and no counterpoise correction. The second continuum is C-PCM, with 1.2 times the van der Waals radii (1.32 Å for H, and at least 2.4 Å for metals) and no surface tensions. The values in a vacuum are on the same structures. There most ions with two or more negative charges don't bind their last electrons, which only the basis holds in. CCSD(T) is a composite estimate of its basis limit in a vacuum, with ωB97M-V's solvation energy added: Hartree–Fock in quadruple zeta, MP2's correlation extrapolated from triple and quadruple zeta (both by PySCF), and Psi4's DLPNO-CCSD(T) less its local MP2 in triple zeta, with its normal cut-offs, but for a tight one on pairs and looser ones on triples. The bases are jun-cc-pV(n+d)Z for H, B to F and Al to Cl, cc-pwCVnZ for the d block, and aug-cc-pwCVnZ less its highest diffuse shell for the heavier p block, with core potentials from Cu on. The d block's outer cores and the heavier p block's d shells are correlated, and other cores are frozen. On 14 small reactions of ours, the local approximation was 0.014 eV (0.6% of their mean size) from canonical CCSD(T) on average, and at most 0.04 eV (3%), and bound every complex a little too weakly.", "charges_and_bond_orders": "Charges, Wiberg's bond orders (both in intrinsic atomic orbitals) and frontier levels are ωB97M-V's in SMD. Atoms are numbered by their lines in that point's own structure, and angles are in degrees.", "free_energies": "A free energy adds to each method's energy the zero-point and thermal terms of a rigid rotor and harmonic oscillator, with Grimme's free-rotor entropy for soft modes, at 1 mol/L. Each state is the lowest arrangement that was found for it, with no symmetry number or entropy of conformers, so values are for one bond. Changes of conformer and of hydrogen bonds, the moves of protons away from an intermediate's centre or within the reactants' and products' complexes, and a metal's uptake of water are all taken to be fast.", "barriers_and_rates": "The barrier is the largest rise in free energy along the path, from the separate reactants, their complex, or any intermediate that is reached before that rise's top. B3LYP-D4, with estimated thermal terms, judges which minima off the path are so reached. But where such a minimum seemed deep enough to raise the barrier, and its way in lay within about 30 kJ/mol of that top, ωB97M-V at 25 °C settles it for all methods. Every method's barrier is along the path that is lowest by ωB97M-V, which needn't be its own lowest. Rates are Eyring's, with no tunnelling or recrossing. The continuum is that of pure water at 25 °C at every temperature, which is a rough stand-in for a hot or concentrated bath, and its own entropy is counted in the energy. Bringing molecules together costs a gas's entropy here, so a barrier from the separate reactants probably grows too fast with temperature, by roughly 15 kJ/mol in 100 K, and these rates give no reliable activation energy."}, "known_errors": "These calculations missed their check against measurements, in every method. On 31 measured rates of molecules in water, ωB97M-V's barriers are 13 kJ/mol (17%) off on average, which is over a hundredfold in rate. It orders 49 of 53 clearly different pairs of molecules' rates rightly, but its differences are about as far off as the measured ones are large. Against 19 etch rates of Si, Ge and their compounds, each taken as one site's barrier, it's 27 kJ/mol (30%) off, and orders only 16 of 21 clear pairs rightly, so it doesn't predict selectivities. Its 22 activation energies are 30 kJ/mol (51%) too low on average. No molecule tested an oxidation, fluoride's attack on Si, or any bond of Si or Ge but Si–O, and nothing tested HfO₂, ZrO₂, a low-k film or any III–V compound but AlN. For bonds of Ge, ωB97M-V rightly makes SiGe slower than Si in TMAH, but with a barrier 40 kJ/mol (46%) too high. That of Ge in H₂O₂ is 57 (83%) too high, which wrongly makes it slower than Si there, though it really etches far faster. In our oxidations by peroxides, ωB97M-V is on average 14 kJ/mol (about 12% of the barrier) above CCSD(T) at 100 highest saddles whose O–O is over 1.7 Å, by up to 49, but on average level with it at 292 shorter ones. So a barrier with a long O–O is probably too high, and its choice between two mechanisms with unlike O–O lengths is unreliable. The products' complex is the lowest oxidised form that was found, which may lie further steps beyond the last saddle. In our own tests, three new searches in place of the one, with an earlier and less thorough way of following them up, moved 102 barriers by 4 kJ/mol (6%) on average, 13 of them by over 10, and by at most 26. Converging and vibrating the structures again in a triple-zeta basis on every atom moved 21 smaller cases' barriers by 1.2 kJ/mol (1.4%) on average, and by at most 4. The forces leave out the grid's response. Adding it, on a finer grid, moved 34 structures' free energies by 0.3 kJ/mol on average (0.4% of a typical barrier), and by at most 3.", "separate_reactants": {"about": "The zero of every level is the cluster alone at 1 mol/L, and the etchant together with its waters at 1 mol/L, each in the continuum. That leaves out the coming together of HSO₅⁻ and H₃O⁺ from a dilute bath, whose free energy is +20 kJ/mol by ωB97M-V at 1 mol/L, from three waters round each.", "cluster": {"centre": "Ge2", "centre's_charge": 1.35, "centre's_neighbours": [{"atoms": "Ge2–Si5", "group": "SiH₃, which leaves", "length_ang": 2.4, "bond_order": 0.9, "charge": 0.41}, {"atoms": "Ge2–O1", "group": "OH", "length_ang": 1.802, "bond_order": 0.75, "charge": -0.89, "hydrogen_bonds_accepted": 0, "angle_from_the_leaving_atom": 115}, {"atoms": "Ge2–O3", "group": "OH", "length_ang": 1.795, "bond_order": 0.76, "charge": -0.88, "hydrogen_bonds_accepted": 0, "angle_from_the_leaving_atom": 117}, {"atoms": "Ge2–O4", "group": "OH", "length_ang": 1.808, "bond_order": 0.73, "charge": -0.89, "hydrogen_bonds_accepted": 0, "angle_from_the_leaving_atom": 114}], "highest_filled_eV": -10.209, "lowest_empty_eV": 0.716}, "etchant_with_its_waters": {"molecules": "HSO₅⁻ + H₃O⁺ + 2 H₂O", "highest_filled_eV": -10.793}}, "mechanism": "oxidation in several steps", "lowest_path_found": [{"point": "the reactants' complex", "molecules": "HSO₅⁻ + GeSiH₆O₃ + H₃O⁺ + 2 H₂O", "free_energy_at_25_C_kJ_per_mol": {"ωB97M-V": 7.1, "PBE0-D3(BJ)": 2.3, "r²SCAN-D4": 2.2, "LC-ωPBE-D3(BJ)": 6.4, "ωB97M-V in C-PCM": 3.7}, "energy_without_thermal_terms_by_ωB97M-V_kJ_per_mol": -54.8, "centre": "Ge2", "centre's_charge": 1.33, "centre's_neighbours": [{"atoms": "Ge2–Si5", "group": "SiH₃, which leaves", "length_ang": 2.402, "bond_order": 0.9, "charge": 0.44}, {"atoms": "Ge2–O1", "group": "OH", "length_ang": 1.791, "bond_order": 0.79, "charge": -0.87, "hydrogen_bonds_accepted": 0, "angle_from_the_leaving_atom": 120}, {"atoms": "Ge2–O3", "group": "OH", "length_ang": 1.804, "bond_order": 0.74, "charge": -0.82, "hydrogen_bonds_accepted": 1, "angle_from_the_leaving_atom": 115}, {"atoms": "Ge2–O4", "group": "OH", "length_ang": 1.834, "bond_order": 0.67, "charge": -0.81, "hydrogen_bonds_accepted": 2, "angle_from_the_leaving_atom": 113}]}, {"point": "saddle 1", "what": "Between the two ends of its descents, Si5–O6 forms, Ge2–Si5 breaks, H21 moves from O6 to O13 and H26 moves from O13 to O1.", "unstable_mode_per_cm": "167i", "that_mode_mostly_changes": ["O6–H21", "Si5–O6"], "free_energy_at_25_C_kJ_per_mol": {"ωB97M-V": 70.1, "PBE0-D3(BJ)": 66.1, "r²SCAN-D4": 59.6, "LC-ωPBE-D3(BJ)": 76.4, "ωB97M-V in C-PCM": 74.4}, "energy_without_thermal_terms_by_ωB97M-V_kJ_per_mol": 7.3, "centre": "Ge2", "centre's_charge": 1.28, "centre's_neighbours": [{"atoms": "Ge2–Si5", "group": "SiH₃(O), which leaves", "length_ang": 2.453, "bond_order": 0.81, "charge": 0.57}, {"atoms": "Ge2–O1", "group": "OH", "length_ang": 1.822, "bond_order": 0.73, "charge": -0.83, "hydrogen_bonds_accepted": 1, "angle_from_the_leaving_atom": 119}, {"atoms": "Ge2–O3", "group": "OH₂", "length_ang": 1.909, "bond_order": 0.55, "charge": -0.69, "hydrogen_bonds_accepted": 0, "angle_from_the_leaving_atom": 115}, {"atoms": "Ge2–O4", "group": "OH", "length_ang": 1.791, "bond_order": 0.81, "charge": -0.86, "hydrogen_bonds_accepted": 0, "angle_from_the_leaving_atom": 121}], "other_changing_bonds": [{"atoms": "O1–H26", "length_ang": 1.69, "bond_order": 0.12}, {"atoms": "Si5–O6", "length_ang": 2.083, "bond_order": 0.26}, {"atoms": "O6–H21", "length_ang": 1.39, "bond_order": 0.28}, {"atoms": "O13–H21", "length_ang": 1.091, "bond_order": 0.55}]}, {"point": "intermediate 1", "what": "an intermediate with the bond broken and nothing in its place", "molecules": "SiH₃SO₅⁻ + GeH₅O₃⁺ + 3 H₂O", "free_energy_at_25_C_kJ_per_mol": {"ωB97M-V": -34.0, "PBE0-D3(BJ)": -13.3, "r²SCAN-D4": -17.1, "LC-ωPBE-D3(BJ)": 2.1, "ωB97M-V in C-PCM": -48.4}, "energy_without_thermal_terms_by_ωB97M-V_kJ_per_mol": -92.6, "centre": "Ge2", "centre's_charge": 0.92, "centre's_neighbours": [{"atoms": "Ge2–Si5", "group": "SiH₃(O), which leaves", "length_ang": 6.14, "bond_order": 0, "charge": 1.0}, {"atoms": "Ge2–O1", "group": "OH", "length_ang": 1.846, "bond_order": 0.81, "charge": -0.9, "hydrogen_bonds_accepted": 0, "angle_from_the_leaving_atom": 93}, {"atoms": "Ge2–O3", "group": "OH₂", "length_ang": 2.058, "bond_order": 0.47, "charge": -0.69, "hydrogen_bonds_accepted": 0, "angle_from_the_leaving_atom": 62}, {"atoms": "Ge2–O4", "group": "OH₂", "length_ang": 2.034, "bond_order": 0.5, "charge": -0.69, "hydrogen_bonds_accepted": 0, "angle_from_the_leaving_atom": 27}]}, {"point": "saddle 2", "what": "Between the two ends of its descents, Ge2–O6 forms, O6–O7 breaks, H17 moves from O4 to O13 and H21 moves from O1 to O11.", "unstable_mode_per_cm": "482i", "that_mode_mostly_changes": ["O6–O7", "Ge2–O6"], "free_energy_at_25_C_kJ_per_mol": {"ωB97M-V": 35.0, "PBE0-D3(BJ)": 35.9, "r²SCAN-D4": 2.0, "LC-ωPBE-D3(BJ)": 81.1, "ωB97M-V in C-PCM": 24.9}, "energy_without_thermal_terms_by_ωB97M-V_kJ_per_mol": -15.5, "centre": "Ge2", "centre's_charge": 0.98, "centre's_neighbours": [{"atoms": "Ge2–Si5", "group": "SiH₃(O), which leaves", "length_ang": 3.381, "bond_order": 0.05, "charge": 0.98}, {"atoms": "Ge2–O1", "group": "OH₂", "length_ang": 2.051, "bond_order": 0.45, "charge": -0.69, "hydrogen_bonds_accepted": 0, "angle_from_the_leaving_atom": 86}, {"atoms": "Ge2–O3", "group": "OH", "length_ang": 1.819, "bond_order": 0.81, "charge": -0.9, "hydrogen_bonds_accepted": 0, "angle_from_the_leaving_atom": 124}, {"atoms": "Ge2–O4", "group": "OH₂", "length_ang": 2.027, "bond_order": 0.46, "charge": -0.7, "hydrogen_bonds_accepted": 0, "angle_from_the_leaving_atom": 145}, {"atoms": "Ge2–O6", "group": "O(O)(Si)", "length_ang": 2.271, "bond_order": 0.34, "charge": -0.53, "hydrogen_bonds_accepted": 0, "angle_from_the_leaving_atom": 28}], "other_changing_bonds": [{"atoms": "O6–O7", "length_ang": 1.675, "bond_order": 0.76}], "other_imaginary_modes_counted_as_real_per_cm": ["57i"]}, {"point": "the products' complex", "molecules": "GeSiH₆O₄ + HSO₄⁻ + H₃O⁺ + 2 H₂O", "free_energy_at_25_C_kJ_per_mol": {"ωB97M-V": -437.6, "PBE0-D3(BJ)": -425.8, "r²SCAN-D4": -428.6, "LC-ωPBE-D3(BJ)": -439.0, "ωB97M-V in C-PCM": -437.1}, "energy_without_thermal_terms_by_ωB97M-V_kJ_per_mol": -505.8, "centre": "Ge2", "centre's_charge": 1.8, "centre's_neighbours": [{"atoms": "Ge2–Si5", "group": "SiH₃(O), which leaves", "length_ang": 3.17, "bond_order": 0, "charge": 1.03}, {"atoms": "Ge2–O1", "group": "OH", "length_ang": 1.779, "bond_order": 0.75, "charge": -0.83, "hydrogen_bonds_accepted": 1}, {"atoms": "Ge2–O3", "group": "OH", "length_ang": 1.764, "bond_order": 0.8, "charge": -0.85, "hydrogen_bonds_accepted": 0}, {"atoms": "Ge2–O4", "group": "OH", "length_ang": 1.76, "bond_order": 0.82, "charge": -0.87, "hydrogen_bonds_accepted": 0}, {"atoms": "Ge2–O6", "group": "O(Si)", "length_ang": 1.784, "bond_order": 0.7, "charge": -0.95, "hydrogen_bonds_accepted": 1}]}], "barrier": {"at_25_C_kJ_per_mol": {"ωB97M-V": 70.1, "PBE0-D3(BJ)": 66.1, "r²SCAN-D4": 59.6, "LC-ωPBE-D3(BJ)": 81.1, "ωB97M-V in C-PCM": 74.4}, "range_over_the_methods_kJ_per_mol": 21.5, "that_range_as_percent_of_ωB97M-V's_barrier": 31, "by_ωB97M-V_it_runs": "from the separate reactants to saddle 1", "its_parts_by_ωB97M-V_kJ_per_mol": {"energy_in_a_vacuum": -60.7, "the_continuum": 68.0, "zero_point_energy": 4.2, "thermal_enthalpy": -3.8, "minus_T_times_entropy": 62.3}, "the_same_rise_by_the_structures'_B3LYP-D4_kJ_per_mol": 55.7}, "rates": [{"celsius": 25, "barrier_by_ωB97M-V_kJ_per_mol": 70.1, "log10_of_the_rate_per_second_with_1_mol_per_L_of_etchant_with_its_parts_together": {"ωB97M-V": 0.5, "PBE0-D3(BJ)": 1.2, "r²SCAN-D4": 2.3, "LC-ωPBE-D3(BJ)": -1.4, "ωB97M-V in C-PCM": -0.2}}, {"celsius": 80, "barrier_by_ωB97M-V_kJ_per_mol": 81.7, "log10_of_the_rate_per_second_with_1_mol_per_L_of_etchant_with_its_parts_together": {"ωB97M-V": 0.8, "PBE0-D3(BJ)": 1.4, "r²SCAN-D4": 2.3, "LC-ωPBE-D3(BJ)": -0.5, "ωB97M-V in C-PCM": 0.1}}, {"celsius": 130, "barrier_by_ωB97M-V_kJ_per_mol": 92.3, "log10_of_the_rate_per_second_with_1_mol_per_L_of_etchant_with_its_parts_together": {"ωB97M-V": 1.0, "PBE0-D3(BJ)": 1.5, "r²SCAN-D4": 2.3, "LC-ωPBE-D3(BJ)": 0.1, "ωB97M-V in C-PCM": 0.4}}], "other_minima": [{"point": "intermediate 2", "what": "an adduct", "molecules": "GeSiH₇SO₈⁻ + H₃O⁺ + 2 H₂O", "free_energy_at_25_C_kJ_per_mol": {"ωB97M-V": 24.1, "PBE0-D3(BJ)": 26.4, "r²SCAN-D4": 20.4, "LC-ωPBE-D3(BJ)": 28.8, "ωB97M-V in C-PCM": 16.0}, "energy_without_thermal_terms_by_ωB97M-V_kJ_per_mol": -31.4, "centre": "Ge2", "centre's_charge": 1.3, "centre's_neighbours": [{"atoms": "Ge2–Si5", "group": "SiH₃, which leaves", "length_ang": 2.39, "bond_order": 0.91, "charge": 0.44}, {"atoms": "Ge2–O1", "group": "OH₂", "length_ang": 2.371, "bond_order": 0.21, "charge": -0.72, "hydrogen_bonds_accepted": 0, "angle_from_the_leaving_atom": 83}, {"atoms": "Ge2–O3", "group": "OH", "length_ang": 1.809, "bond_order": 0.73, "charge": -0.83, "hydrogen_bonds_accepted": 1, "angle_from_the_leaving_atom": 123}, {"atoms": "Ge2–O4", "group": "OH", "length_ang": 1.792, "bond_order": 0.78, "charge": -0.88, "hydrogen_bonds_accepted": 0, "angle_from_the_leaving_atom": 121}, {"atoms": "Ge2–O6", "group": "O(O)", "length_ang": 1.931, "bond_order": 0.51, "charge": -0.47, "hydrogen_bonds_accepted": 1, "angle_from_the_leaving_atom": 103}]}], "ways_into_side_wells": [{"from": "the reactants' complex", "to": "an adduct", "point": "saddle 3", "what": "Between the two ends of its descents, Ge2–O6 forms, H15 moves from O13 to O1 and H26 moves from O6 to O13.", "unstable_mode_per_cm": "516i", "that_mode_mostly_changes": ["O1–H15", "O13–H15"], "free_energy_at_25_C_kJ_per_mol": {"ωB97M-V": 94.5, "PBE0-D3(BJ)": 93.7, "r²SCAN-D4": 82.0, "LC-ωPBE-D3(BJ)": 96.8, "ωB97M-V in C-PCM": 91.3}, "energy_without_thermal_terms_by_ωB97M-V_kJ_per_mol": 46.2, "centre": "Ge2", "centre's_charge": 1.3, "centre's_neighbours": [{"atoms": "Ge2–Si5", "group": "SiH₃, which leaves", "length_ang": 2.397, "bond_order": 0.9, "charge": 0.45}, {"atoms": "Ge2–O1", "group": "OH", "length_ang": 1.834, "bond_order": 0.68, "charge": -0.76, "hydrogen_bonds_accepted": 1, "angle_from_the_leaving_atom": 123}, {"atoms": "Ge2–O3", "group": "OH", "length_ang": 1.85, "bond_order": 0.66, "charge": -0.91, "hydrogen_bonds_accepted": 0, "angle_from_the_leaving_atom": 103}, {"atoms": "Ge2–O4", "group": "OH₂", "length_ang": 1.93, "bond_order": 0.52, "charge": -0.67, "hydrogen_bonds_accepted": 0, "angle_from_the_leaving_atom": 126}, {"atoms": "Ge2–O6", "group": "O(O)", "length_ang": 2.158, "bond_order": 0.36, "charge": -0.52, "hydrogen_bonds_accepted": 1, "angle_from_the_leaving_atom": 89}], "other_changing_bonds": [{"atoms": "O1–H15", "length_ang": 1.275, "bond_order": 0.36}, {"atoms": "O6–H26", "length_ang": 1.578, "bond_order": 0.17}, {"atoms": "O13–H15", "length_ang": 1.15, "bond_order": 0.47}, {"atoms": "O13–H26", "length_ang": 1.025, "bond_order": 0.66}], "other_imaginary_modes_counted_as_real_per_cm": ["55i"]}], "net_reaction": {"about": "That bond's reaction with the neutral reagent, between separate molecules in the continuum with no explicit water, each at 1 mol/L but for water, which is pure. The path's own products may differ from these, as by taking up water. Against eight measured equilibria, ωB97M-V's net reactions are 28 kJ/mol (109%) too favourable for the four in which HF replaces a borate's OH, and 6 (47%) off on average for the rest.", "smiles": "O=S(=O)(O)OO + [OH][Ge]([OH])([OH])[SiH3] >> O=S(=O)(O)O + [OH][Ge]([OH])([OH])[O][SiH3]", "free_energy_at_25_C_kJ_per_mol": {"ωB97M-V": -467.0, "PBE0-D3(BJ)": -447.0, "r²SCAN-D4": -451.5, "LC-ωPBE-D3(BJ)": -467.0, "CCSD(T)": -474.2, "ωB97M-V in C-PCM": -469.0}, "energy_without_thermal_terms_by_ωB97M-V_kJ_per_mol": -469.7}, "other_saddles_or_held_points": {"about": "These are the structures' own B3LYP-D4 energies, with no thermal terms, above the reactants' complex. None is on the paths above.", "list": [{"between": ["an adduct", "a side reaction's product"], "is_a_saddle": true, "energy_kJ_per_mol": 42.2, "changing_bonds_ang": ["O–H 1.21", "Ge–O 2.54", "O–H 1.21"]}, {"between": ["intermediate 2", "an adduct"], "is_a_saddle": true, "energy_kJ_per_mol": 45.3, "changing_bonds_ang": ["Ge–O 2.13", "O–H 1.17", "O–H 1.25"]}, {"between": ["the reactants' complex", "intermediate 2"], "is_a_saddle": true, "energy_kJ_per_mol": 51.2, "changing_bonds_ang": ["Ge–O 2.13", "O–H 1.19", "O–H 1.23"]}, {"between": ["the reactants' complex", "an adduct"], "is_a_saddle": true, "energy_kJ_per_mol": 54.5, "changing_bonds_ang": ["Ge–O 2.72", "O–H 1.75", "O–H 1.32", "O–H 1.12"]}, {"between": ["the reactants' complex", "the products' complex"], "is_a_saddle": true, "energy_kJ_per_mol": 76.6, "changing_bonds_ang": ["Ge–Si 2.54", "Ge–O 2.64", "Si–O 1.93", "O–O 1.46", "O–H 1.49", "O–H 1.04"]}, {"between": ["the products' complex", "intermediate 2"], "is_a_saddle": true, "energy_kJ_per_mol": 78.5, "changing_bonds_ang": ["Ge–Si 2.48", "Si–O 2.16", "O–O 1.57", "O–H 1.56"]}, {"between": ["the products' complex", "an adduct"], "is_a_saddle": true, "energy_kJ_per_mol": 86.1, "changing_bonds_ang": ["Ge–Si 2.48", "Si–O 2.11", "O–O 1.57"]}, {"between": ["the products' complex", "a side reaction's product"], "is_a_saddle": true, "energy_kJ_per_mol": 87.0, "changing_bonds_ang": ["O–Ge 2.11", "Ge–Si 2.51", "Ge–O 3.21", "Si–O 2.26", "O–O 1.69"]}]}, "starts_in_the_search": 24189, "series": ["Ge–SiH₃, with OH or SiH₃ on the centre, in which what changes is the number of SiH₃ groups on the centre", "Ge–SiH₃, with H or OH on the centre, in which what changes is the number of OH groups on the centre", "Ge–SiH₃, with OH or F on the centre, in which what changes is the number of F groups on the centre", "M(OH)₃–M′H₃, in which what changes is the elements M and M′", "Ge(OH)₃–SiH₃ with each etchant"], "structures_ang": {"the separate cluster": ["O -1.385 -1.308 1.090", "Ge -0.523 0.125 0.419", "O -1.978 1.059 -0.066", "O 0.119 1.086 1.810", "Si 1.091 -0.348 -1.293", "H -0.780 -2.038 1.298", "H -1.753 1.912 -0.469", "H 1.022 0.824 2.055", "H 0.416 -1.147 -2.342", "H 2.199 -1.111 -0.672", "H 1.572 0.945 -1.831"], "the reactants' complex": ["O 2.975 -1.693 0.598", "Ge 1.695 -1.003 -0.447", "O 1.499 0.595 0.365", "O 0.131 -1.833 0.033", "Si 2.003 -0.919 -2.828", "O -2.002 -0.224 -0.113", "O -2.138 0.111 -1.505", "S -1.519 1.627 -1.803", "O -2.150 2.508 -0.831", "O -1.950 1.794 -3.171", "O -0.076 1.521 -1.629", "O 0.150 0.762 2.557", "O -1.793 2.306 1.933", "O -0.559 -1.696 2.696", "H 3.352 -2.510 0.233", "H 0.947 1.162 -0.223", "H -0.023 -2.670 -0.436", "H 2.887 -2.047 -3.199", "H 0.666 -1.057 -3.444", "H 2.631 0.382 -3.141", "H -1.215 -0.841 -0.113", "H -1.898 2.372 0.956", "H -0.208 -0.192 2.694", "H 0.735 0.701 1.721", "H -0.638 1.380 2.316", "H -1.645 3.214 2.240", "H -1.514 -1.847 2.783", "H -0.344 -1.903 1.755"], "saddle 1": ["O -2.798 -0.339 -0.475", "Ge -1.481 -1.400 0.204", "O -0.379 -1.227 -1.345", "O -2.106 -3.059 -0.049", "Si -0.416 -0.763 2.320", "O 0.015 0.836 1.056", "O 1.023 1.718 1.594", "S 2.384 1.670 0.657", "O 1.981 2.111 -0.673", "O 3.211 2.610 1.383", "O 2.861 0.293 0.681", "O 2.017 -1.823 -0.829", "O -1.626 2.026 -0.349", "O -0.030 1.211 -2.261", "H -3.641 -0.455 -0.003", "H -0.316 -0.298 -1.746", "H -1.823 -3.670 0.652", "H -1.167 0.204 3.153", "H -0.857 -2.066 2.963", "H 1.050 -0.872 2.469", "H -0.893 1.614 0.347", "H 2.355 -1.047 -0.320", "H 2.578 -1.884 -1.619", "H 0.611 -1.511 -1.170", "H -1.136 1.950 -1.220", "H -2.289 1.270 -0.407", "H 0.075 1.398 -3.206", "H 0.798 1.503 -1.808"], "intermediate 1": ["O 0.255 -3.814 0.743", "Ge -1.119 -2.805 1.450", "O 0.216 -1.331 1.983", "O -1.348 -1.898 -0.356", "Si -0.162 1.782 -2.518", "O 0.822 1.299 -1.202", "O 2.032 0.704 -1.743", "S 2.143 -0.886 -1.236", "O 2.203 -0.825 0.215", "O 0.946 -1.538 -1.744", "O 3.374 -1.240 -1.896", "O 1.151 2.548 1.297", "O -2.446 0.426 0.037", "O -0.890 1.053 2.208", "H -0.171 1.694 1.954", "H -0.214 -0.434 2.141", "H -0.509 -1.760 -0.869", "H 0.654 2.613 -3.426", "H -1.208 2.559 -1.827", "H -0.690 0.591 -3.211", "H 1.139 2.200 0.381", "H 0.264 -4.700 1.139", "H 1.005 3.502 1.207", "H 0.948 -1.175 1.330", "H -1.981 0.733 0.853", "H -3.381 0.352 0.282", "H -1.798 -0.992 -0.258", "H -1.232 1.344 3.067"], "saddle 2": ["O -0.689 -0.282 -1.164", "Ge -0.363 0.499 0.703", "O -2.112 0.387 1.193", "O -0.707 2.303 -0.154", "Si 1.881 -1.995 1.123", "O 0.214 -1.599 1.357", "O -0.282 -3.192 1.499", "S -1.643 -3.300 0.629", "O -1.920 -4.718 0.755", "O -2.612 -2.425 1.273", "O -1.306 -2.871 -0.728", "O -0.987 4.249 1.598", "O 1.230 2.749 -1.853", "O 1.523 0.073 -2.587", "H 0.127 -0.223 -1.743", "H -2.361 -0.543 1.372", "H 0.049 2.550 -0.782", "H 2.298 -2.867 2.238", "H 2.021 -2.663 -0.186", "H 2.636 -0.728 1.150", "H -0.928 -1.247 -1.089", "H -0.807 3.048 0.518", "H -1.925 4.423 1.782", "H -0.608 4.010 2.460", "H 1.447 1.835 -2.152", "H 2.042 3.083 -1.440", "H 1.497 -0.139 -3.535", "H 2.284 -0.418 -2.235"], "the products' complex": ["O -0.823 -0.633 -1.475", "Ge -0.247 -1.753 -0.218", "O -0.359 -3.440 -0.721", "O -1.127 -1.480 1.281", "Si 2.829 -2.516 -0.135", "O 1.505 -1.501 0.006", "O -2.124 1.107 1.284", "S -2.735 1.815 0.142", "O -4.021 2.402 0.445", "O -3.065 0.692 -0.937", "O -1.786 2.742 -0.479", "O 0.480 1.760 -1.640", "O 0.330 1.808 2.278", "O 1.870 1.113 0.414", "H -0.315 2.242 -1.303", "H -1.262 -3.798 -0.695", "H -1.515 -0.573 1.318", "H 2.719 -3.625 0.839", "H 4.009 -1.676 0.162", "H 2.906 -3.056 -1.511", "H -2.242 0.162 -1.175", "H -0.206 0.120 -1.662", "H 1.825 0.118 0.340", "H 0.820 2.256 -2.401", "H 0.459 1.289 3.088", "H -0.580 1.587 1.964", "H 1.256 1.388 1.220", "H 1.401 1.453 -0.429"], "intermediate 2": ["O -2.319 -0.202 3.104", "Ge -0.814 0.161 1.308", "O -0.741 -1.639 1.148", "O 0.182 0.744 2.679", "Si -2.615 1.470 0.440", "O 0.531 0.279 -0.072", "O 0.791 1.674 -0.340", "S 2.383 2.019 0.027", "O 3.188 1.150 -0.815", "O 2.400 3.419 -0.331", "O 2.524 1.733 1.447", "O 0.274 -0.904 -2.332", "O -0.258 -3.089 -1.130", "O 2.707 -0.508 -3.006", "H 1.235 -0.831 -2.692", "H -0.483 -2.633 -0.280", "H 1.052 1.061 2.358", "H -2.300 1.813 -0.965", "H -2.725 2.685 1.278", "H -3.844 0.649 0.526", "H -3.026 -0.855 2.970", "H -1.866 -0.477 3.919", "H 0.297 -0.363 -1.469", "H -1.326 -2.088 1.778", "H -1.076 -3.525 -1.417", "H 0.088 -1.857 -1.991", "H 2.929 0.139 -2.300", "H 2.811 -0.027 -3.842"], "saddle 3": ["O 0.544 -0.986 -1.800", "Ge 0.394 -0.638 -0.006", "O 0.117 -2.388 0.525", "O -1.471 -0.400 0.431", "Si 2.257 0.029 1.348", "O 0.194 1.404 -0.674", "O -0.966 2.112 -0.189", "S -0.566 3.042 1.143", "O -1.857 3.647 1.400", "O -0.125 2.088 2.156", "O 0.479 3.942 0.701", "O 0.161 -3.463 -2.660", "O 0.104 0.944 -3.151", "O -1.633 -0.123 2.932", "H 0.289 -0.078 -2.656", "H 0.941 -2.898 0.505", "H -1.757 0.499 0.146", "H 1.823 -0.067 2.758", "H 2.734 1.380 0.996", "H 3.311 -0.983 1.083", "H -1.163 0.741 2.887", "H -1.631 -0.407 1.463", "H -0.328 -3.971 -1.992", "H 0.402 -1.940 -2.080", "H -0.791 0.956 -3.535", "H 0.056 1.422 -2.246", "H -2.518 0.075 3.279", "H 0.999 -3.940 -2.764"]}, "run_times": ["search by a learned potential (OrbMol-v2) plus a model of solvation, 5 runs (28 atoms): 546 to 770 s each on 32 vCPUs (AMD EPYC, Intel Xeon).", "convergence of saddles, with the descents to their ends, by B3LYP-D4 in C-PCM water, in PySCF, 31 runs (28 atoms): 157 to 4,423 s each on 16 vCPUs (AMD EPYC, Intel Xeon).", "relaxation of the lowest candidates by B3LYP-D4 in C-PCM water, in PySCF, 8 runs (28 atoms): 85 to 1,025 s each on 16 vCPUs (AMD EPYC, Intel Xeon).", "vibrations by B3LYP-D4 in C-PCM water, in PySCF, 7 runs (28 atoms): 741 to 1,279 s each on 32 vCPUs (AMD EPYC, Intel Xeon).", "def2-TZVPD single points in PySCF, in four functionals in SMD water, and in ωB97M-V also in C-PCM and a vacuum, 15 runs (28 atoms): 765 to 1,126 s each on 8 vCPUs (AMD EPYC).", "search by a learned potential (OrbMol-v2) plus a model of solvation, 5 runs (11 to 17 atoms): 72 to 750 s each on 16 vCPUs (AMD EPYC, Intel Xeon).", "relaxation of the lowest candidates by B3LYP-D4 in C-PCM water, in PySCF, 4 runs (7 to 12 atoms): 51 to 307 s each on 4 vCPUs (AMD EPYC, Intel Xeon).", "vibrations by B3LYP-D4 in C-PCM water, in PySCF, 4 runs (7 to 12 atoms): 86 to 275 s each on 4 vCPUs (AMD EPYC).", "relaxation of the lowest candidates by B3LYP-D4 in C-PCM water, in PySCF, 2 runs (17 atoms): 199 to 1,300 s each on 8 vCPUs (AMD EPYC).", "vibrations by B3LYP-D4 in C-PCM water, in PySCF, 2 runs (17 atoms): 233 to 281 s each on 16 vCPUs (AMD EPYC).", "def2-TZVPD single points in PySCF, in four functionals in SMD water, and in ωB97M-V also in C-PCM and a vacuum, 6 runs (7 to 17 atoms): 83 to 347 s each on 4 vCPUs (AMD EPYC).", "search by a learned potential (OrbMol-v2) plus a model of solvation, 2 runs (7 to 8 atoms): 141 to 193 s each on 4 vCPUs (AMD EPYC)."]}